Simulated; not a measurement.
{"formula": "Pb2PtO4", "space_group": "Pbam", "property": "relaxed structure and formation energy", "method": {"name": "r²SCAN", "program": "dft", "known_error": "On oxides and halides in our tests, it missed measured formation enthalpies by 0.07 eV per atom and volumes by 1% on average. Its competing phases and elements may have used any of our builds. Put on one zero, their energies agreed within 0.13 meV per atom in nine of ten, but about one magnetic run in fifty ended in another state."}, "notes": ["A learned potential took the relaxation's first steps, and DFT finished it. No distortion of lower symmetry was looked for, except any that an order of spins or orbitals brings, so the crystal may be unstable against one.", "The values with spin–orbit coupling rest on a further run, with no atom moved. All the others leave it out. In our tests on four compounds of Pb, formation energies lay 0.12 eV per atom below measured enthalpies on average without the coupling, and 0.03 below with it.", "The hull is built from a list of measured and predicted phases of these elements, in the same method. Most of those were relaxed by a learned potential and then loosely by DFT, which in a few left the potential's cell as it was.", "In our tests the cohesive energies of 22 transition metals missed by 0.4 eV per atom on average, and a compound carries its elements' errors in proportion.", "Without spin–orbit coupling, which lowers free atoms of Tl, Pb, Bi and Po, the cohesive energy is too high.", "A label such as Pb1 counts that element's sites, in the structure's order.", "The formation energy is relative to fcc Pb, fcc Pt and O₂ molecules.", "Our list of phases has no other structure of this formula, so none was compared."], "caution": "Some of these results are doubtful; see the notes after them.", "structure": {"cell": {"a": 8.065, "b": 9.086, "c": 6.311}, "sites": [["Pb", "4g", 0.114, 0.3277, 0], ["Pb", "4h", 0.1419, 0.6542, 0.5], ["Pt", "4e", 0, 0, 0.2508], ["O", "4g", 0.1058, 0.8948, 0], ["O", "4h", 0.124, 0.91, 0.5], ["O", "8i", 0.1675, 0.1649, 0.2498]], "relaxed_in": "r²SCAN", "before_relaxation": {"source": "a measured one from the Crystallography Open Database", "space_group": "Pbam", "cell": {"a": 7.941, "b": 9.115, "c": 6.306}, "sites": [["Pb", "4g", 0.1093, 0.3273, 0], ["Pb", "4h", 0.1399, 0.6565, 0.5], ["Pt", "4e", 0, 0, 0.251], ["O", "4g", 0.11, 0.89, 0], ["O", "4h", 0.129, 0.908, 0.5], ["O", "8i", 0.168, 0.169, 0.247]]}}, "values": {"formation_energy_eV_per_atom": -1.022, "energy_above_hull_meV_per_atom": 5, "cohesive_energy_eV_per_atom": 4.26, "band_gap_eV": 0.71, "gap_is_direct": false, "least_direct_gap_eV": 0.88, "density_g_per_cm3": 9.67, "volume_Å3_per_atom": 16.51, "magnetic_order": "none", "formation_energy_with_spin_orbit_eV_per_atom": -0.97, "band_gap_with_spin_orbit_eV": 0.7, "least_direct_gap_with_spin_orbit_eV": 0.85, "dimensions_of_bonding": 3, "is_polar": false, "nearest_neighbours_Å": {"Pt–O": 2.02, "Pb–O": 2.2}, "neighbours": {"Pb1": "4 O (2 at 2.20, 1 at 2.34 and 1 at 2.69 Å) [PbO₄, all to one side, with angles of 68, 89, 91 and 146°]", "Pb2": "4 O (2 at 2.21, 1 at 2.33 and 1 at 2.91 Å) [PbO₃ trigonal pyramid; 2 more O at 3.38 Å]", "Pt": "6 O (2 at 2.02 and 4 at 2.04 Å) [PtO₆ octahedron, angles 78 to 102°]", "O1": "2 Pt at 2.04 Å (102° apart) and 2 Pb at 2.34 and 2.69 Å", "O2": "2 Pt at 2.04 Å (101° apart) and 2 Pb at 2.33 and 2.91 Å", "O3": "1 Pt at 2.02 Å and 2 Pb at 2.20 and 2.21 Å"}, "shortest_distances_of_other_pairs_Å": {"Pt–Pt": 3.15, "Pb–Pt": 3.5, "Pb–Pb": 3.62}, "lowest_mixture_of_other_formulas": [{"formula": "Pb4Pt4O13", "space_group": "F-43m", "share_of_atoms": 0.5, "formation_energy_eV_per_atom": -0.937, "structure_is_from": "our own calculations"}, {"formula": "PbO", "space_group": "P4/nmm", "share_of_atoms": 0.333, "formation_energy_eV_per_atom": -1.248, "structure_is_from": "the Materials Project"}, {"formula": "PbPt2O4", "space_group": "P-1", "share_of_atoms": 0.167, "formation_energy_eV_per_atom": -0.858, "structure_is_from": "the Materials Project"}], "energy_above_that_mixture_meV_per_atom": 5}, "measured": ["Measured at an unlisted temperature: a = 7.941 Å, b = 9.115 Å and c = 6.306 Å (Bettahar et al., Journal of Solid State Chemistry, 1987; COD 1004084). The relaxed volume is 1.3% larger. In the measured cell, the relaxed fractional coordinates put every atom within 0.06 Å of its measured place.", "Measured: volume 16.30 Å³/atom (diffraction)."], "notes_on_the_results": {"notes": ["Through its 4 O, each Pb shares edges with 2 Pt, and corners with 4 Pb (Pb–O–Pb 116 to 136°) and 2 Pt. Through its 6 O, Pt shares edges with 4 Pb and 2 Pt, and corners with 4 Pb.", "The relaxed crystal is itself among the listed phases, one from the Materials Project, and the Materials Project or the COD lists a sample in its space group.", "No moments survive from a start with parallel spins.", "The band gap is indirect, from the zone-boundary point k = (0.5, 0.5, 0) to Γ. The least direct gap lies at a point near k = (0, 0.08, 0). Here k is in the reciprocal axes of the conventional cell.", "Spin–orbit coupling changes the gap by at most a third, and on average narrows the direct gaps by under a third of the least one, so the bands are taken not to be inverted by it. Its band edges weren't searched for again with spin–orbit coupling, so its gap with that may be too wide.", "In our tests on compounds of Rh, Ir, Pd, Pt or Au with oxygen or a halogen, so narrow a gap in r²SCAN was typically 45 to 65% narrower than HSE06's, which may itself be too wide."]}, "run_times": {"relaxation_and_ground_state": ["r²SCAN single point, 2 runs (28 atoms, 24 k-points): 14 s and 27 s (spin-polarised) on 4 vCPUs (AMD EPYC).", "r²SCAN single point, 2 runs (28 atoms): 15 s (80 k-points) and 16 s (96 k-points) on 16 vCPUs (AMD EPYC).", "r²SCAN relaxation (28 atoms, 54 k-points, 7 steps): 25 s on 16 vCPUs (AMD EPYC).", "r²SCAN single point with band energies, 4 runs (28 atoms, 54 k-points): from 12 s (bands at 15 k-points) to 26 s (bands at 72 k-points) on 16 vCPUs (AMD EPYC), summing to 62 s.", "r²SCAN+SOC single point with band energies (28 atoms, 24 k-points, bands at 13 k-points): 29 s on 16 vCPUs (AMD EPYC).", "Together these used 42 vCPU-minutes."]}}